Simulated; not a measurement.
{"title": "PH₂C(CH₃)₃(g) → PH₂* + C(CH₃)₃*, at whichever two nearby dimer atoms give the lowest path (bare Ge and bare Ge) on Ge(001)-2×1", "sort": "dissociative adsorption", "process": "epitaxy on Ge from the vapour, or its doping, pretreatment or contamination", "equation": "PH₂C(CH₃)₃(g) → PH₂* + C(CH₃)₃*", "surface": "Ge(001)-2×1: rows of dimers, eight to a cell. It is clean. The site is whichever two nearby dimer atoms give the lowest path (Ge and Ge), which are bare. In the equation, * marks a group on the surface.", "molecules": ["tert-butylphosphine"], "series": [{"series": "dissociative adsorption, as the reaction changes (crystal: Ge; face: (001)-2×1; cover of the other sites: none; at whichever two nearby dimer atoms give the lowest path (bare Ge and bare Ge))", "what_changes": "the reaction", "here": "PH₂C(CH₃)₃(g) → PH₂* + C(CH₃)₃*"}, {"series": "dissociative adsorption, as the crystal changes (reaction: PH₂C(CH₃)₃(g) → PH₂* + C(CH₃)₃*; face: (001)-2×1; cover of the other sites: none; site: whichever two nearby dimer atoms give the lowest path)", "what_changes": "the crystal", "here": "Ge, at whichever two nearby dimer atoms give the lowest path (bare Ge and bare Ge)"}], "method": {"slab": "The slab has 7 atomic layers, and was built at the bulk's r²SCAN+rVV10 lattice constants. Its lowest two layers are held, as is the underside's ending of H. The top's reconstruction and cover were chosen, and weren't tested against others. For this record DFT relaxed all but the 64 held atoms of the slab's 144 (Ge₁₁₂H₃₂), in a periodic cell of 16.00 by 16.00 Å at 90° (2.56 nm²) that is 27.5 Å high.", "dft": "Plane-wave PAW DFT in our DFT code, with a cutoff of 510 eV (around which the plane waves fade out), the single k-point (0.25, 0.25), Gaussian smearing of 0.02 eV and a dipole correction. Each gas is one molecule in a box, at the same cutoff. Structures were converged on r²SCAN+rVV10's own forces, to 0.03 eV/Å unless a doubt says otherwise, by our optimiser, in which a learned potential only chooses the next point. Each energy is then a single point with a search for lower electronic states, magnetic ones included. The values in HSE06-D3(BJ), rev-vdW-DF2 and RPBE are such single points on r²SCAN+rVV10's structures, and not those methods' own minima or saddles. RPBE has no dispersion term, so can put a state that dispersion binds, as it does a large adsorbed molecule, far too high.", "search": "Paths were searched with the potential PET-MAD (PET-MAD-S 1.6, learned from r²SCAN without spin), with D3(BJ) added. From 10 choices of reacting atoms it relaxed 336 poses with the bonds half made, tried to climb from 49 of them to saddles, and drove the bonds from 78 other starts, and found 4 paths, repeats included. The choices were of these sorts: the two halves go to the two atoms of one dimer; the two halves go to neighbouring atoms of two dimers in one row; the two halves go to facing atoms of two dimer rows; the two halves go to opposite ends of two neighbouring dimers. 3 of the lowest paths were then tried in DFT. A path, or another reaction altogether, may exist.", "warnings": "The optimiser's points go through the program's interface for dynamics, which can warn of a trajectory's energy whenever the search jumps to an unrelated structure. A real change of electronic state at a given structure shows against its single point, and is then listed as a doubt."}, "known_errors": ["This sort of step missed our check against measurements. Against 3 measured activation energies of hydrides' and HCl's sticking on Si(001) and Ge(001), with zero-point terms added and the lowest of our mechanisms for each, r²SCAN+rVV10 was off by 0.33 eV on average (98% of their mean size), and too low in each. On the same structures the error was 0.26 eV (77%) in HSE06-D3(BJ), 0.21 eV (62%) in rev-vdW-DF2, 0.19 eV (57%) in RPBE. An apparent activation energy of sticking is only a rough measure of the saddle's energy from the gas.", "In 94 random steps of this kind, a second search with two to four times the tries found a path more than 0.1 eV lower, or one with no barrier, in 6, where barriers averaged 1.0 eV. Six slower ones hadn't ended, and neither search can find a mechanism that wasn't among its routes.", "On our structures, mostly of non-metals, VASP's single points repeated 133 of r²SCAN+rVV10's barriers to 0.008 eV on average (1% of their mean size), and 159 reaction energies to 0.012 eV (1%). A finer k-mesh moved such values by under 0.01 eV on average (under 1%), and by 0.17 eV at most.", "Energies are electronic ones, extrapolated to no smearing, with no zero-point, thermal or entropy terms and no spin–orbit coupling. They hold for this slab and coverage, and the slab's size wasn't varied for this case."], "reacting_bonds": {"where_the_product's_search_began": "the two halves go to the two atoms of one dimer", "bonds_to_form": ["P145–Ge11", "C146–Ge12"], "bonds_to_break": ["P145–C146"]}, "outcome": "No path for this step was found, so the barrier is unknown. One search ended thus: “It reacted in another way first.” The product is the lowest that a separate search with the potential found, relaxed by DFT.", "values": [{"quantity": "barrier", "definition": "No path was found.", "eV": null}, {"quantity": "adsorption energy", "definition": "The energy of the adsorbed complex less that of the reactants apart. It's negative where the gas binds, before it reacts. Only places near the reacting sites were searched.", "eV": {"r²SCAN+rVV10": -1.56, "HSE06-D3(BJ)": -1.71, "rev-vdW-DF2": -1.27, "RPBE": -0.47}, "agreement": "The slab's 3 methods with dispersion agree on the sign, and span 0.44 eV, or 28% of r²SCAN+rVV10's value. RPBE, without dispersion, has the same sign as r²SCAN+rVV10."}, {"quantity": "reaction energy", "definition": "The energy of the surface after the step less that of the reactants apart. It's negative where the step releases energy.", "eV": {"r²SCAN+rVV10": -2.05, "HSE06-D3(BJ)": -2.18, "rev-vdW-DF2": -1.65, "RPBE": -0.78}, "agreement": "The slab's 3 methods with dispersion agree on the sign, and span 0.53 eV, or 26% of r²SCAN+rVV10's value. RPBE, without dispersion, has the same sign as r²SCAN+rVV10."}], "states": {"about": "All of these are r²SCAN+rVV10's, unless a key names another method. An atom's number is its place in the cell, and a bonded neighbour is any atom within about 1.3 times the sum of the covalent radii, which at a saddle can be a mere contact. Energies count from the surface before the step, with any arriving gas far away. Stiff vibrations are the harmonic ones above 1300 cm⁻¹, of the atoms around the reacting bonds alone. Bader's charges are left out where their basins were doubtful, and on a slab with covalent bonds between like atoms, where their signs can mislead. Löwdin's are on another scale, and are too positive by the electrons that their orbitals miss, as their mean shows. A slab's gap and edges are those of the whole thin slab at its k-points, surface states and underside included, so they aren't the material's own. Those points omit Γ, so they can overstate even the slab's gap, and serve only to compare states. Where a molecule has no bound empty level, its LUMO is a state of its box. The dipole is the whole cell's, and is positive where its positive end is on top.", "in_order": [{"state": "the surface before the step", "is": "a minimum", "bonded_neighbours_Å": {"Ge11": "Ge27 2.44, Ge23 2.44, Ge12 2.53", "Ge12": "Ge24 2.53, Ge28 2.53, Ge11 2.53"}, "loewdin_charges_e": {"Ge11": 0.2, "Ge12": -0.09, "mean of all atoms": 0.03}, "gap_eV": {"r²SCAN+rVV10": 0.72, "HSE06-D3(BJ)": 1.07}, "band_edges_from_the_vacuum_eV": {"r²SCAN+rVV10": {"highest_filled": -5.14, "lowest_empty": -4.41}, "HSE06-D3(BJ)": {"highest_filled": -5.23, "lowest_empty": -4.15}}, "dipole_e_Å": -0.1}, {"state": "the arriving gas", "is": "a molecule of PC₄H₁₁", "lengths_Å": {"P145–C146": 1.88}, "stiff_vibrations_per_cm": [2367, 2375], "bonded_neighbours_Å": {"P145": "H160 1.42, H159 1.42, C146 1.88", "C146": "C151 1.53, C155 1.53, C147 1.53, P145 1.88"}, "loewdin_charges_e": {"P145": 0.2, "C146": -0.04, "mean of all atoms": 0.03}, "homo_lumo_gap_eV": {"r²SCAN+rVV10": 5.8, "HSE06-D3(BJ)": 6.06}}, {"state": "the adsorbed complex", "is": "a minimum off the path, the lowest that was found with the gas whole, which may lie at another site", "energy_eV": -1.56, "lengths_Å": {"P145–C146": 1.85, "P145–Ge16": 2.38, "P145–Ge32": 3.54}, "stiff_vibrations_per_cm": [2391, 2429], "bonded_neighbours_Å": {"Ge16": "P145 2.38, Ge28 2.47, Ge32 2.48, Ge15 2.60", "Ge32": "Ge47 2.44, Ge48 2.48, Ge16 2.48, Ge4 2.53", "P145": "H159 1.41, H160 1.41, C146 1.85, Ge16 2.38", "C146": "C155 1.53, C151 1.53, C147 1.53, P145 1.85"}, "loewdin_charges_e": {"Ge16": 0.01, "Ge32": 0.0, "P145": 0.59, "C146": -0.05, "mean of all atoms": 0.03}, "gap_eV": {"r²SCAN+rVV10": 0.71, "HSE06-D3(BJ)": 1.06}, "dipole_e_Å": 0.64, "other_bonds_since_the_reactants": "Ge16–P145 formed"}, {"state": "the surface after the step", "is": "a minimum", "energy_eV": -2.05, "lengths_Å": {"P145–Ge11": 2.35, "C146–Ge12": 2.01, "P145–C146": 4.26}, "stiff_vibrations_per_cm": [2342, 2359], "bonded_neighbours_Å": {"Ge11": "P145 2.35, Ge27 2.46, Ge23 2.46, Ge12 2.51", "Ge12": "C146 2.01, Ge28 2.46, Ge24 2.46, Ge11 2.51", "P145": "H160 1.42, H159 1.42, Ge11 2.35", "C146": "C155 1.52, C151 1.52, C147 1.53, Ge12 2.01"}, "loewdin_charges_e": {"Ge11": 0.07, "Ge12": 0.26, "P145": -0.01, "C146": -0.05, "mean of all atoms": 0.03}, "gap_eV": {"r²SCAN+rVV10": 0.73, "HSE06-D3(BJ)": 1.09}, "band_edges_from_the_vacuum_eV": {"r²SCAN+rVV10": {"highest_filled": -5.02, "lowest_empty": -4.28}, "HSE06-D3(BJ)": {"highest_filled": -5.13, "lowest_empty": -4.04}}, "dipole_e_Å": 0.06}]}, "structures": {"about": "Positions in Å of the reacting groups and the atoms that hold them, with the vacuum along +z. The slab is periodic in its plane, so two bonded atoms may be printed a cell apart. The minima and saddles are r²SCAN+rVV10's.", "the surface before the step": "Ge11 8.99 8.00 14.92; Ge12 11.38 8.00 15.75; Ge23 8.09 5.87 14.13; Ge24 11.91 6.14 14.12; Ge27 8.09 10.13 14.13; Ge28 11.91 9.87 14.13", "the surface after the step": "Ge11 8.66 8.00 15.30; Ge12 11.18 8.01 15.37; Ge23 8.12 5.91 14.11; Ge24 11.89 6.04 14.06; Ge27 8.12 10.09 14.11; Ge28 11.89 9.97 14.06; P145 7.79 8.13 17.47; C146 12.04 8.01 17.19; C147 13.55 7.93 17.00; H148 14.04 7.94 17.98; H149 13.85 7.01 16.49; H150 13.93 8.78 16.43; C151 11.65 9.30 17.90; H152 12.08 9.30 18.91; H153 12.02 10.18 17.38; H154 10.56 9.40 18.01; C155 11.53 6.79 17.95; H156 11.99 6.76 18.95; H157 10.45 6.81 18.09; H158 11.79 5.85 17.45; H159 6.45 8.16 16.99; H160 7.76 6.71 17.65"}, "run_times": ["relaxations with the learned potential PET-MAD and D3(BJ) (144 atoms): 27 s on 8 vCPUs (AMD EPYC).", "r²SCAN+rVV10 relaxation in our DFT code, with the learned potential PET-MAD choosing the steps, 9 runs (144 to 160 atoms): 70 to 402 s each on 16 vCPUs (AMD EPYC, Intel Xeon).", "r²SCAN+rVV10 single point in our DFT code, with a search for lower electronic states, 9 runs (144 to 160 atoms): 153 to 979 s each on 16 vCPUs (AMD EPYC, Intel Xeon).", "search for the step's paths with the learned potential PET-MAD and D3(BJ), 2 runs (160 atoms): 7,612 to 28,916 s each on 16 vCPUs (AMD EPYC).", "r²SCAN+rVV10 relaxation of a molecule in our DFT code, with the learned potential PET-MAD choosing the steps (16 atoms): 19 s on 8 vCPUs (AMD EPYC).", "r²SCAN+rVV10 single point of a molecule in our DFT code, with a search for lower electronic states (16 atoms): 26 s on 8 vCPUs (AMD EPYC).", "r²SCAN+rVV10 search for saddles and their ends in our DFT code, with the learned potential PET-MAD choosing the steps, 2 runs (160 atoms): 3,447 to 15,222 s each on 16 vCPUs (AMD EPYC, Intel Xeon).", "search for the lowest product with the learned potential PET-MAD and D3(BJ) (160 atoms): 619 s on 16 vCPUs (AMD EPYC).", "rev-vdW-DF2 single point of a molecule in our DFT code, with a search for lower electronic states (16 atoms): 16 s on 8 vCPUs (AMD EPYC).", "RPBE single point of a molecule in our DFT code, with a search for lower electronic states (16 atoms): 11 s on 8 vCPUs (AMD EPYC).", "HSE06-D3(BJ) single point of a molecule in our DFT code, with a search for lower electronic states (16 atoms): 23 s on 8 vCPUs (AMD EPYC).", "rev-vdW-DF2 single point in our DFT code, with a search for lower electronic states, 4 runs (144 to 160 atoms): 159 to 413 s each on 16 vCPUs (AMD EPYC, Intel Xeon, Intel Xeon Platinum 8488C).", "RPBE single point in our DFT code, with a search for lower electronic states, 4 runs (144 to 160 atoms): 130 to 416 s each on 16 vCPUs (AMD EPYC, AMD EPYC 9755, Intel Xeon).", "HSE06-D3(BJ) single point in our DFT code, with a search for lower electronic states (144 atoms): 44 s on one H200.", "HSE06-D3(BJ) single point in our DFT code, with a search for lower electronic states, 3 runs (160 atoms): 45 to 47 s each on one H100.", "r²SCAN+rVV10 force constants by finite differences in our DFT code, 4 runs (144 to 160 atoms): 1,263 to 4,908 s each on 16 vCPUs (AMD EPYC, Intel Xeon, Intel Xeon 6975P-C).", "r²SCAN+rVV10 force constants by finite differences in our DFT code (16 atoms): 229 s on 8 vCPUs (AMD EPYC)."]}